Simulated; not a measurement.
{"formula": "Fr2SeBr4", "space_group": "I4/mmm", "property": "electric field gradients and quadrupole couplings", "method": {"name": "r²SCAN+rVV10", "program": "dft", "known_error": "In our tests on 74 crystals, 83 quadrupole couplings of various elements lay typically 10% from the measured ones, and within 25% four times in five, though small ones can be far off."}, "notes": ["The gradients are for atoms at rest. Vzz is the tensor's principal value of largest size. A coupling is the size of eQVzz/h, for the isotope's tabulated quadrupole moment Q (Stone, IAEA, INDC(NDS)-0833, 2021).", "We haven't compared a gradient at Fr with measurement, so the known error doesn't cover it.", "The values leave out spin–orbit coupling.", "The remaining notes are on the crystal's structure and ground state.", "Nearly all the compounds of Fr from which the hull is built are copies of like elements' compounds, so a missing competing phase is likelier than usual.", "The gap of a halide in r²SCAN+rVV10 is typically 25 to 35% too narrow, by our tests."], "structure": {"cell": {"a": 7.776, "c": 10.009}, "sites": [["Fr", "4d", 0, 0.5, 0.25], ["Se", "2a", 0, 0, 0], ["Br", "8h", 0.2384, 0.2384, 0]], "relaxed_in": "r²SCAN+rVV10", "starting_structure": "a guess, made by putting other elements into another crystal's structure, with its cell estimated from like compounds, by learned potentials and a fit to DFT's volumes"}, "values": {"sites": {"Fr": {"Vzz_1e21_V_per_m2": -10.2, "asymmetry": 0.0}, "Se": {"Vzz_1e21_V_per_m2": -100, "asymmetry": 0.0}, "Br": {"Vzz_1e21_V_per_m2": 39.3, "asymmetry": 0.01, "Vzz_axis": "at right angles to c (towards a neighbouring Se)", "isotope": "79Br", "quadrupole_coupling_size_MHz": 293, "highest_NQR_line_MHz": 147}}}, "ground_state": {"method": "r²SCAN+rVV10", "program": "dft", "energy_above_hull_meV_per_atom": 65, "magnetic_order": "none"}, "notes_on_the_results": {"notes": ["Among the atoms of Br, Vzz lies along 2 different directions.", "By Löwdin's projections, Br's p orbital along the axis of Vzz holds 1.56 electrons, and the two across it 1.95 each on average. These counts move charge from anions to cations, so they compare only between sites with like neighbours, and to about 0.03 electron. In our tests such counts followed large changes of a gradient, but not always those of about 10%."]}, "run_times": {"this_property": ["r²SCAN+rVV10 single point with electric field gradients (7 atoms, 5×5×5 k-mesh): 36 s on 4 vCPUs (Intel Xeon).", "r²SCAN+rVV10 single point (7 atoms, 5×5×5 k-mesh): 40 s on 4 vCPUs (Intel Xeon).", "Together these used 5.1 vCPU-minutes."]}}